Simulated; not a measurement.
{"formula": "ScNbSb", "space_group": "Pnma", "property": "relaxed structure and formation energy", "method": {"name": "r²SCAN", "program": "dft", "known_error": "On compounds other than oxides and halides in our tests, it missed measured formation enthalpies by 0.06 eV per atom and volumes by 1.6% on average. Its competing phases and elements may have used any of our builds. Put on one zero, their energies agreed within 0.13 meV per atom in nine of ten, but about one magnetic run in fifty ended in another state."}, "notes": ["A learned potential took the relaxation's first steps, and DFT finished it. No distortion of lower symmetry was looked for, except any that an order of spins or orbitals brings, so the crystal may be unstable against one.", "The values with spin–orbit coupling rest on a further run, with no atom moved. All the others leave it out.", "The hull is built from a list of measured and predicted phases of these elements, in the same method. Most of those were relaxed by a learned potential and then loosely by DFT, which in a few left the potential's cell as it was.", "In our tests the cohesive energies of 22 transition metals missed by 0.4 eV per atom on average, and a compound carries its elements' errors in proportion.", "The states at the Fermi level are averaged over about 0.1 eV.", "Our list of phases has no other structure of this formula, so none was compared."], "structure": {"cell": {"a": 7.421, "b": 3.828, "c": 8.95}, "sites": [["Sc", "4c", 0.0589, 0.25, 0.1636], ["Nb", "4c", 0.1198, 0.25, 0.5555], ["Sb", "4c", 0.2412, 0.25, 0.8577]], "relaxed_in": "r²SCAN", "before_relaxation": {"source": "a calculated one from the Alexandria database", "space_group": "Pnma", "cell": {"a": 7.443, "b": 3.828, "c": 8.977}, "sites": [["Sc", "4c", 0.0596, 0.25, 0.1647], ["Nb", "4c", 0.12, 0.25, 0.5567], ["Sb", "4c", 0.2401, 0.25, 0.8589]]}}, "values": {"formation_energy_eV_per_atom": -0.676, "energy_above_hull_meV_per_atom": 71, "cohesive_energy_eV_per_atom": 5.01, "band_gap_eV": 0.0, "states_at_fermi_level_per_eV_per_atom": 0.46, "unenhanced_sommerfeld_coefficient_mJ_per_K2_per_mol_of_atoms": 1.08, "density_g_per_cm3": 6.78, "volume_Å3_per_atom": 21.19, "magnetic_order": "none", "formation_energy_with_spin_orbit_eV_per_atom": -0.676, "band_gap_with_spin_orbit_eV": 0.0, "states_at_fermi_level_with_spin_orbit_per_eV_per_atom": 0.46, "dimensions_of_bonding": 3, "is_polar": false, "nearest_neighbours_Å": {"Nb–Nb": 2.8, "Nb–Sb": 2.8, "Sc–Sb": 2.94}, "neighbours": {"Sc": "5 Sb (2 at 2.94, 2 at 2.98 and 1 at 3.05 Å), 5 Nb (2 at 3.21, 2 at 3.43 and 1 at 3.54 Å) and 2 Sc at 3.61 Å", "Nb": "2 Nb at 2.80 Å, 4 Sb (2 at 2.80, 1 at 2.85 and 1 at 2.92 Å) and 5 Sc (2 at 3.21, 2 at 3.43 and 1 at 3.54 Å)", "Sb": "4 Nb (2 at 2.80, 1 at 2.85 and 1 at 2.92 Å) and 5 Sc (2 at 2.94, 2 at 2.98 and 1 at 3.05 Å)"}, "shortest_distances_of_other_pairs_Å": {"Sb–Sb": 3.83}, "lowest_mixture_of_other_formulas": [{"formula": "ScSb", "space_group": "Fm-3m", "share_of_atoms": 0.667, "formation_energy_eV_per_atom": -1.121, "structure_is_from": "the Materials Project"}, {"formula": "Nb", "share_of_atoms": 0.333}], "energy_above_that_mixture_meV_per_atom": 71}, "notes_on_the_results": {"notes": ["The formation energy is relative to hcp Sc (ferromagnetic in r²SCAN, unlike the real metal; the moments lower that metal by about 40 meV per Sc atom), bcc Nb and rhombohedral Sb.", "No lower state came from starting with parallel or opposed spins."]}, "run_times": {"relaxation_and_ground_state": ["The learned potential PET-MAD, first guess at the structure, which DFT may not use (12 atoms): 12 s on 4 vCPUs (Intel Xeon).", "r²SCAN single point, 9 runs (12 atoms): from 10 s (126 k-points, light settings) to 1.7 min (126 k-points, spin-polarised, light settings) on 4 vCPUs (Intel Xeon), summing to 6.0 min.", "r²SCAN single point, 4 runs: from 5 s (12 atoms, 360 k-points) to 24 s (24 atoms, 72 k-points, spin-polarised, light settings) on 16 vCPUs (AMD EPYC), summing to 51 s.", "r²SCAN relaxation (12 atoms, 168 k-points, 6 steps): 9 s on 16 vCPUs (AMD EPYC).", "r²SCAN single point with band energies (12 atoms, 200 k-points, bands at 186 k-points): 7 s on 16 vCPUs (AMD EPYC).", "r²SCAN single point with density of states (12 atoms, 72 k-points, 576-point k-mesh for the density of states): 28 s on 16 vCPUs (Intel Xeon).", "r²SCAN+SOC single point with density of states (12 atoms, 72 k-points, 576-point k-mesh for the density of states): 41 s on 16 vCPUs (Intel Xeon).", "Together these used 61 vCPU-minutes."]}}